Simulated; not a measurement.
{"formula": "AgCuRhO4", "space_group": "Imma", "property": "plasma frequency and Fermi velocity", "method": {"name": "r²SCAN+U (U = 3 eV on Cu)", "program": "The DFT code and BoltzTraP2 26.3.1", "known_error": "In our tests on 28 metals, its plasma frequencies missed the measured ones by 13% in the median and were mostly too high, most of all in the magnets Fe and FeSn, at 1.7 and 2.6 times the measured."}, "notes": ["BoltzTraP2 interpolated the bands from 1462 irreducible k-points. The sums over the Fermi surface are at 300 K, without spin–orbit coupling. The plasma frequency is Drude's, unscreened. All electrons are taken to have one mean free path λ, which isn't calculated. Correlations that make electrons heavier are left out.", "These figures depend on the U, and this method can leave a real Mott insulator metallic.", "These are the figures of the magnetic order that is given, and can change much with that order.", "The remaining notes are on the crystal's structure and ground state.", "r²SCAN+U can choose the wrong magnetic order, or give one to a crystal that really has none."], "caution": "The crystal's structure or ground state is in some doubt; see the notes after the results.", "structure": {"cell": {"a": 5.657, "b": 6.086, "c": 9.74}, "sites": [["Ag", "4e", 0, 0.25, 0.6648], ["Cu", "4c", 0.25, 0.25, 0.25], ["Rh", "4a", 0, 0, 0], ["O", "8h", 0, 0.0444, 0.203], ["O", "8i", 0.2212, 0.25, 0.9904]], "relaxed_in": "r²SCAN+U (U = 3 eV on Cu)", "starting_structure": "a calculated one from the Alexandria database"}, "values": {"plasma_frequency_eV": 1.68, "rms_fermi_velocity_1e5_m_per_s": 1.68, "resistivity_times_mean_free_path_1e-16_ohm_m2": 32.0, "lowest_plasma_frequency_eV": 1.19, "highest_plasma_frequency_eV": 2.1, "resistivity_times_mean_free_path_along_best_axis_1e-16_ohm_m2": 20.6, "resistivity_times_mean_free_path_along_worst_axis_1e-16_ohm_m2": 53.4, "spin_polarisation_of_current_percent": -99}, "ground_state": {"method": "r²SCAN+U", "program": "dft", "energy_above_hull_meV_per_atom": 68, "magnetic_order": "ferrimagnetic"}, "notes_on_the_results": {"notes": ["The plasma frequency is 2.10 eV along b, 1.63 along c and 1.19 along a, with a root mean square of 1.68.", "The resistivity times λ is 20.6 × 10⁻¹⁶ Ω m² along b, 37.5 along c and 53.4 along a, with a harmonic mean of 32.0.", "The mean plasma frequency is 0.09 eV for the majority spin and 1.68 eV for the minority spin, which add in squares. In these sums the two spins have 0.01 and 0.45 states per eV and atom, with root-mean-square velocities of 0.67 and 1.70 × 10⁵ m/s. With one relaxation time, the current's spin polarisation is 99%, in favour of the minority spin.", "The remaining notes are on the crystal's structure and ground state.", "The crystal comes out as a metal with its U, which suits insulators: a U favours moments, and an order of charges or orbitals that would open a gap can be missed.", "The ground state leaves out spin–orbit coupling, which is strong on Rh, and can change or remove the moments, and with them the order and any gap."]}, "run_times": {"this_property": ["r²SCAN+U single point with band energies, 10 runs (14 atoms, 576 k-points, spin-polarised): from 29 s (bands at 206 k-points) to 52 s (bands at 487 k-points) on 16 vCPUs, summing to 7.2 min.", "BoltzTraP2, band interpolation and Boltzmann transport, 4 runs (14 atoms): from 5 s (10 bands, 84 irreducible k-points) to 16 s (11 bands, 1,462 irreducible k-points) on 4 vCPUs (AMD EPYC), summing to 31 s.", "Together these used 2.0 vCPU-hours."]}}